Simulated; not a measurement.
{"formula": "Ce5PuN6", "space_group": "C2/m", "property": "magnetic ground state among collinear orders", "method": {"name": "r²SCAN", "program": "dft", "known_error": "On compounds of Ce, Yb and the actinides in our tests, it told rightly whether a magnet has a net moment or is an antiferromagnet in 29 of 41, and gave moments to 30 of 43 that have no magnetic order."}, "notes": ["The moments are spins alone, and a site's is that within a sphere whose radius is about 0.4 of its atom's shortest bond.", "A label such as Ce1 counts that element's sites, in the structure's order.", "The values with spin–orbit coupling rest on a further run, with no atom moved and the spins started along c. All the others leave it out. A small change in an actinide's spin doesn't show that the coupling matters little.", "r²SCAN leaves the 4f electron of trivalent Ce at the Fermi level, which can make an insulator a metal. A partly filled 4f shell has several states in r²SCAN, and a calculation can end in one that is up to 0.1 eV per atom above the lowest.", "A partly filled 5f shell has several states in r²SCAN, and a calculation can end in one that is up to 0.1 eV per atom above the lowest, with another gap and another ranking of the magnetic orders. In our tests, r²SCAN's volumes for metals with moments on plutonium ran from 6% too small to 10% too large.", "The moments on plutonium are the spins alone, without the orbital moment, which opposes the spin and is usually as large or larger. The real moments on plutonium, and their order, may be quite different, and in many such metals they vanish. With five 5f electrons plutonium's real moment is about 1 μB at most, and with six it is zero, so a larger spin here doesn't mean a larger real moment.", "DFT can miss strong correlation in the 5f bands of plutonium, so the real states at the Fermi level may be quite different.", "r²SCAN can give a metal moments that are too large, or that the real one lacks, and can choose the wrong order.", "The moment on Ce is the spin alone, without the orbital moment, which opposes the spin and is usually larger."], "caution": "Some of these results are doubtful; see the notes after them.", "values": {"magnetic_order": "antiferromagnetic", "kind_of_order_is_decided_in_this_method": false, "net_moment_μB_per_formula_unit": 0.0, "site_moments_μB": {"Ce1": [0.55, -0.55], "Ce2": [0.55, -0.55], "Ce3": [0.58, -0.58], "Pu": [4.2, -4.2], "N1": [0.08, -0.08, 0.03, -0.03], "N2": [0.09, -0.09, 0.03, -0.03]}, "with_spin_orbit": {"sizes_of_spin_moments_μB": {"Ce": 0.53, "Pu": 3.95}}, "without_it_on_the_same_k_points": {"sizes_of_spin_moments_μB": {"Ce": 0.55, "Pu": 4.19}}, "list_of_orders": [{"order": "spins opposed in half of the Pu–Pu pairs at 6.19 Å and none at 7.13 Å", "energy_meV_per_magnetic_atom": -0.6}, {"order": "parallel spins", "energy_meV_per_magnetic_atom": 0}, {"order": "the ground state's order (spins opposed in 1/4 of the Pu–Pu pairs at 6.19 Å and all at 7.13 Å)", "energy_meV_per_magnetic_atom": 0.3}, {"order": "spins opposed in 3/4 of the Pu–Pu pairs at 6.19 Å and none at 7.13 Å", "energy_meV_per_magnetic_atom": 1.5}, {"order": "Ce opposed to Pu", "energy_meV_per_magnetic_atom": 18.8}]}, "structure": {"cell": {"a": 6.189, "b": 10.72, "c": 6.202, "beta": 109.42}, "sites": [["Ce", "2a", 0, 0, 0], ["Ce", "4g", 0, 0.3334, 0], ["Ce", "4h", 0, 0.1667, 0.5], ["Pu", "2d", 0, 0.5, 0.5], ["N", "4i", 0.2555, 0, 0.7499], ["N", "8j", 0.2466, 0.3361, 0.7482]], "relaxed_in": "r²SCAN", "starting_structure": "a calculated one from the Alexandria database"}, "ground_state": {"method": "r²SCAN", "program": "dft", "energy_above_hull_meV_per_atom": 11}, "notes_on_the_results": {"notes": ["By their coarse meshes of k-points, the list's energies can be several meV off.", "The magnetic order is undecided, since the lowest states are too close to rank with confidence. One of them has a net moment of 8.1 μB per formula unit, and the values are for another. Pu spins are opposed in 1/4 of the Pu–Pu pairs at 6.19 Å and in all at 7.16 Å. Ce spins are opposed in half of the Ce1–Ce3 pairs at 3.58 Å and in half of the Ce2–Ce3 pairs at 3.58 Å. The spins form (001) layers 2.9 Å apart, two up and two down.", "This is the lowest state found from 33 collinear starts. The list's distances and energies, per Ce or Pu atom, are from rougher runs with fewer k-points, on the structure relaxed from parallel spins. With the two compared states relaxed and with the full k-points, this state lies 0.7 meV per Ce or Pu atom below parallel spins. The order that is lowest in the list has no final run to set against this one, so the pattern of the opposed spins is in doubt. The list leaves out further states, from +2.7 up.", "In its magnetic order, a distortion shifts atoms by up to 0.01 Å, which is averaged out in the structure that is given. Before that averaging, Pu has 6 N (3 at 2.48, 2 at 2.51 and 1 at 2.52 Å)."]}}